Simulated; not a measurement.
{"series": "A free film of a compound in the phase monoclinic (P2₁/c) with (110) faces, 8 layers of cations thick, at its crystal's own lattice, with 1 × (O replaced by 2 F) on each face of the cell", "what_changes": "the compound", "about": "These values are gathered from the members' own records, and the series may have further members that aren't given here. A pair of members is compared in the methods that have both. The methods disagree on it if two put it in opposite orders, each by more than any stated margin, and it's otherwise too close to tell if one is within that margin. Signs are counted likewise. A percentage is null where the mean size is within the margin. Agreement between methods doesn't show that they're right.", "quantities": [{"quantity": "the mean surface energy of its two faces, against free HF and H2O at 0 K, in J/m²", "methods_and_checks": ["Single points, in VASP unless another code is named, on r²SCAN+rVV10 structures that the learned potential PET-MAD searched, at 0 K with static nuclei. One-shot HSE06 is HSE06's energy and levels on r²SCAN+rVV10's orbitals, without self-consistency. It hasn't been checked against measurements. A search with twice the effort, from another seed, found a lower form, by over 0.02 J/m², in 3 of 34 films with an ending or moved ions that keep their phase. The largest gain was 0.09 J/m², or 8% of their mean surface energy. The records give the forms so found, but a film with no such start may have missed as much."], "members": [{"member": "HfO2", "r²SCAN+rVV10": 0.64, "r²SCAN": 0.419, "PBEsol": 0.402, "LDA": 0.522, "one-shot HSE06": 0.342}, {"member": "ZrO2", "r²SCAN+rVV10": 0.531, "r²SCAN": 0.327, "PBEsol": 0.313, "LDA": 0.431, "one-shot HSE06": 0.259}, {"member": "Hf0.5Zr0.5O2", "r²SCAN+rVV10": 0.583, "r²SCAN": 0.371, "PBEsol": 0.357, "LDA": 0.475, "one-shot HSE06": 0.299}], "agreement": {"margin": 0.02, "all methods": {"on_each_member's_sign": {"agree": 3, "disagree": 0}, "on_each_pair's_order": {"agree": 3, "disagree": 0}}, "r²SCAN against r²SCAN+rVV10": {"on_each_member's_sign": {"agree": 3, "disagree": 0}, "on_each_pair's_order": {"agree": 3, "disagree": 0}, "mean_difference": -0.212, "mean_absolute_difference_as_percent_of_the_mean_size": 36.3, "mean_absolute_difference_in_changes_between_members_as_percent_of_their_mean_size": 15.6}, "PBEsol against r²SCAN+rVV10": {"on_each_member's_sign": {"agree": 3, "disagree": 0}, "on_each_pair's_order": {"agree": 3, "disagree": 0}, "mean_difference": -0.227, "mean_absolute_difference_as_percent_of_the_mean_size": 38.9, "mean_absolute_difference_in_changes_between_members_as_percent_of_their_mean_size": 18.3}, "LDA against r²SCAN+rVV10": {"on_each_member's_sign": {"agree": 3, "disagree": 0}, "on_each_pair's_order": {"agree": 3, "disagree": 0}, "mean_difference": -0.109, "mean_absolute_difference_as_percent_of_the_mean_size": 18.6, "mean_absolute_difference_in_changes_between_members_as_percent_of_their_mean_size": 16.5}, "one-shot HSE06 against r²SCAN+rVV10": {"on_each_member's_sign": {"agree": 3, "disagree": 0}, "on_each_pair's_order": {"agree": 3, "disagree": 0}, "mean_difference": -0.285, "mean_absolute_difference_as_percent_of_the_mean_size": 48.7, "mean_absolute_difference_in_changes_between_members_as_percent_of_their_mean_size": 23.9}}}, {"quantity": "the film's energy over the compound's usual crystal, against free HF and H2O at 0 K, in meV per cation", "methods_and_checks": ["Single points, in VASP unless another code is named, on r²SCAN+rVV10 structures that the learned potential PET-MAD searched, at 0 K with static nuclei. One-shot HSE06 is HSE06's energy and levels on r²SCAN+rVV10's orbitals, without self-consistency. It hasn't been checked against measurements. A search with twice the effort, from another seed, found a lower form, by over 0.02 J/m², in 3 of 34 films with an ending or moved ions that keep their phase. The largest gain was 0.09 J/m², or 8% of their mean surface energy. The records give the forms so found, but a film with no such start may have missed as much."], "members": [{"member": "HfO2", "r²SCAN+rVV10": 189.2, "r²SCAN": 123.9, "PBEsol": 118.9, "LDA": 154.2, "one-shot HSE06": 100.9}, {"member": "ZrO2", "r²SCAN+rVV10": 159.6, "r²SCAN": 98.3, "PBEsol": 94.1, "LDA": 129.5, "one-shot HSE06": 77.9}, {"member": "Hf0.5Zr0.5O2", "r²SCAN+rVV10": 174.3, "r²SCAN": 111.0, "PBEsol": 106.4, "LDA": 141.7, "one-shot HSE06": 89.2}], "agreement": {"margin": 3.0, "all methods": {"on_each_member's_sign": {"agree": 3, "disagree": 0}, "on_each_pair's_order": {"agree": 3, "disagree": 0}}, "r²SCAN against r²SCAN+rVV10": {"on_each_member's_sign": {"agree": 3, "disagree": 0}, "on_each_pair's_order": {"agree": 3, "disagree": 0}, "mean_difference": -63.3, "mean_absolute_difference_as_percent_of_the_mean_size": 36.3, "mean_absolute_difference_in_changes_between_members_as_percent_of_their_mean_size": 13.5}, "PBEsol against r²SCAN+rVV10": {"on_each_member's_sign": {"agree": 3, "disagree": 0}, "on_each_pair's_order": {"agree": 3, "disagree": 0}, "mean_difference": -67.9, "mean_absolute_difference_as_percent_of_the_mean_size": 38.9, "mean_absolute_difference_in_changes_between_members_as_percent_of_their_mean_size": 16.2}, "LDA against r²SCAN+rVV10": {"on_each_member's_sign": {"agree": 3, "disagree": 0}, "on_each_pair's_order": {"agree": 3, "disagree": 0}, "mean_difference": -32.6, "mean_absolute_difference_as_percent_of_the_mean_size": 18.7, "mean_absolute_difference_in_changes_between_members_as_percent_of_their_mean_size": 16.6}, "one-shot HSE06 against r²SCAN+rVV10": {"on_each_member's_sign": {"agree": 3, "disagree": 0}, "on_each_pair's_order": {"agree": 3, "disagree": 0}, "mean_difference": -85.0, "mean_absolute_difference_as_percent_of_the_mean_size": 48.8, "mean_absolute_difference_in_changes_between_members_as_percent_of_their_mean_size": 22.3}}}, {"quantity": "the film's gap, in eV", "methods_and_checks": ["Single points, in VASP unless another code is named, on r²SCAN+rVV10 structures that the learned potential PET-MAD searched, at 0 K with static nuclei. One-shot HSE06 is HSE06's energy and levels on r²SCAN+rVV10's orbitals, without self-consistency. The crystals' ionisation energies in HSE06, one-shot or self-consistent, against 9 from photoemission on oxides and GaN: 7% off on average (our mark is 10%), and 3 are too large in size; the changes between them are 71% off (mark 50%), and 24 of 27 go the right way. This missed our marks. A search with twice the effort, from another seed, found a lower form, by over 0.02 J/m², in 3 of 34 films with an ending or moved ions that keep their phase. The largest gain was 0.09 J/m², or 8% of their mean surface energy. The records give the forms so found, but a film with no such start may have missed as much. One-shot gaps are wider than self-consistent ones by 10% in TiO2, 32% in CeO2, and within 5% of them in our other compounds that had both."], "members": [{"member": "HfO2", "r²SCAN+rVV10": 4.6, "one-shot HSE06": 5.84}, {"member": "ZrO2", "r²SCAN+rVV10": 4.25, "one-shot HSE06": 5.45}, {"member": "Hf0.5Zr0.5O2", "r²SCAN+rVV10": 4.33, "one-shot HSE06": 5.55}], "agreement": {"margin": 0.05, "one-shot HSE06 against r²SCAN+rVV10": {"on_each_member's_sign": {"agree": 3, "disagree": 0}, "on_each_pair's_order": {"agree": 3, "disagree": 0}, "mean_difference": 1.22, "mean_absolute_difference_as_percent_of_the_mean_size": 27.8, "mean_absolute_difference_in_changes_between_members_as_percent_of_their_mean_size": 11.4}}}, {"quantity": "the crystal's ionisation energy through the film's faces, as their mean, in eV", "methods_and_checks": ["Single points, in VASP unless another code is named, on r²SCAN+rVV10 structures that the learned potential PET-MAD searched, at 0 K with static nuclei. One-shot HSE06 is HSE06's energy and levels on r²SCAN+rVV10's orbitals, without self-consistency. The crystals' ionisation energies in HSE06, one-shot or self-consistent, against 9 from photoemission on oxides and GaN: 7% off on average (our mark is 10%), and 3 are too large in size; the changes between them are 71% off (mark 50%), and 24 of 27 go the right way. This missed our marks. A search with twice the effort, from another seed, found a lower form, by over 0.02 J/m², in 3 of 34 films with an ending or moved ions that keep their phase. The largest gain was 0.09 J/m², or 8% of their mean surface energy. The records give the forms so found, but a film with no such start may have missed as much. One-shot gaps are wider than self-consistent ones by 10% in TiO2, 32% in CeO2, and within 5% of them in our other compounds that had both."], "members": [{"member": "HfO2", "r²SCAN+rVV10": 8.48, "one-shot HSE06": 9.21}, {"member": "ZrO2", "r²SCAN+rVV10": 8.32, "one-shot HSE06": 9.05}, {"member": "Hf0.5Zr0.5O2", "r²SCAN+rVV10": 8.39, "one-shot HSE06": 9.12}], "agreement": {"margin": 0.05, "one-shot HSE06 against r²SCAN+rVV10": {"on_each_member's_sign": {"agree": 3, "disagree": 0}, "on_each_pair's_order": {"agree": 3, "disagree": 0}, "mean_difference": 0.73, "mean_absolute_difference_as_percent_of_the_mean_size": 8.7, "mean_absolute_difference_in_changes_between_members_as_percent_of_their_mean_size": 0.0}}}, {"quantity": "the energy of the change from the bare film, against free HF and H2O at 0 K, in eV for each (O replaced by 2 F)", "methods_and_checks": ["Single points, in VASP unless another code is named, on r²SCAN+rVV10 structures that the learned potential PET-MAD searched, at 0 K with static nuclei. One-shot HSE06 is HSE06's energy and levels on r²SCAN+rVV10's orbitals, without self-consistency. It hasn't been checked against measurements. A search with twice the effort, from another seed, found a lower form, by over 0.02 J/m², in 3 of 34 films with an ending or moved ions that keep their phase. The largest gain was 0.09 J/m², or 8% of their mean surface energy. The records give the forms so found, but a film with no such start may have missed as much."], "members": [{"member": "HfO2", "r²SCAN+rVV10": -2.979, "r²SCAN": -2.939, "PBEsol": -2.665, "LDA": -2.83, "one-shot HSE06": -2.776}, {"member": "ZrO2", "r²SCAN+rVV10": -2.84, "r²SCAN": -2.802, "PBEsol": -2.549, "LDA": -2.724, "one-shot HSE06": -2.679}, {"member": "Hf0.5Zr0.5O2", "r²SCAN+rVV10": -2.91, "r²SCAN": -2.871, "PBEsol": -2.608, "LDA": -2.777, "one-shot HSE06": -2.728}], "agreement": {"margin": 0.03, "all methods": {"on_each_member's_sign": {"agree": 3, "disagree": 0}, "on_each_pair's_order": {"agree": 3, "disagree": 0}}, "r²SCAN against r²SCAN+rVV10": {"on_each_member's_sign": {"agree": 3, "disagree": 0}, "on_each_pair's_order": {"agree": 3, "disagree": 0}, "mean_difference": 0.039, "mean_absolute_difference_as_percent_of_the_mean_size": 1.3, "mean_absolute_difference_in_changes_between_members_as_percent_of_their_mean_size": 1.4}, "PBEsol against r²SCAN+rVV10": {"on_each_member's_sign": {"agree": 3, "disagree": 0}, "on_each_pair's_order": {"agree": 3, "disagree": 0}, "mean_difference": 0.302, "mean_absolute_difference_as_percent_of_the_mean_size": 10.4, "mean_absolute_difference_in_changes_between_members_as_percent_of_their_mean_size": 16.5}, "LDA against r²SCAN+rVV10": {"on_each_member's_sign": {"agree": 3, "disagree": 0}, "on_each_pair's_order": {"agree": 3, "disagree": 0}, "mean_difference": 0.133, "mean_absolute_difference_as_percent_of_the_mean_size": 4.6, "mean_absolute_difference_in_changes_between_members_as_percent_of_their_mean_size": 23.7}, "one-shot HSE06 against r²SCAN+rVV10": {"on_each_member's_sign": {"agree": 3, "disagree": 0}, "on_each_pair's_order": {"agree": 3, "disagree": 0}, "mean_difference": 0.182, "mean_absolute_difference_as_percent_of_the_mean_size": 6.3, "mean_absolute_difference_in_changes_between_members_as_percent_of_their_mean_size": 30.2}}}, {"quantity": "the mean surface stress, in N/m", "methods_and_checks": ["Single points, in VASP unless another code is named, on r²SCAN+rVV10 structures that the learned potential PET-MAD searched, at 0 K with static nuclei. One-shot HSE06 is HSE06's energy and levels on r²SCAN+rVV10's orbitals, without self-consistency. It hasn't been checked against measurements. A search with twice the effort, from another seed, found a lower form, by over 0.02 J/m², in 3 of 34 films with an ending or moved ions that keep their phase. The largest gain was 0.09 J/m², or 8% of their mean surface energy. The records give the forms so found, but a film with no such start may have missed as much."], "members": [{"member": "HfO2", "r²SCAN+rVV10": 0.15}, {"member": "ZrO2", "r²SCAN+rVV10": 0.0}, {"member": "Hf0.5Zr0.5O2", "r²SCAN+rVV10": 0.08}]}]}